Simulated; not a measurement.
{"reaction": "Ta(NEtMe)5 + NH3 → Ta(NH2)(NEtMe)4 + HNEtMe", "what": "Exchange of NEtMe in pentakis(ethylmethylamido)tantalum with NH3, in the gas", "ligands": {"NEtMe": "ethylmethylamido", "NH2": "amido"}, "about": "Each species is calculated as one uncharged molecule in vacuum, in its lowest form found, whatever its form in a real solid, liquid or vapour. Molecules are chosen to fill series, and some have never been made.", "series": ["Exchange of X in TaX5 with NH3, in the gas", "Exchange of NEtMe in Ta(NEtMe)5 with a co-reactant, in the gas"], "method": {"program": "The DFT code, in Gaussian basis sets, with all electrons and scalar relativity (X2C).", "structures": "Shapes, conformers and spins were searched with the learned potential OrbMol-v2. The lowest few of each spin were then relaxed in PBE0-D3(BJ), which also gave the harmonic vibrations. That used x2c-TZVPPall on C and H, and the energies' basis on other atoms.", "energies": "Single points on those structures, each with a search for lower electronic states, in x2c-TZVPPall (quadruple zeta from K on) with added diffuse functions, and with no counterpoise correction. Open shells are unrestricted, and so is a singlet where that lowers it. Each species has the spin that is lowest in ωB97M-V, which is the main method. ωB97M(2) is a double hybrid.", "thermal_terms": "An ideal gas at 1 bar, of rigid rotors with PBE0-D3(BJ)'s unscaled harmonic vibrations. The entropy of modes under about 100 cm⁻¹ is damped by Grimme's formula. Only one conformer counts, so entropies and free energies of floppy molecules are rough. All the methods share these terms, and the spin–orbit shift.", "charges_and_bond_orders": "Intrinsic charges and spin populations come from the DFT code's own form of intrinsic atomic orbitals, and bond orders are Wiberg–Mayer indices in similar orbitals.", "spin_orbit_coupling": "Its shift is that of self-consistent two-component PBE0, in a triple-zeta basis with spin–orbit core potentials on heavy atoms. A light degenerate radical has its first-order lowering instead, and a free F, Cl or Br atom has its hydride's shift plus that lowering (an atom's from the DFT code's built-in PBE atom)."}, "check_against_measurements": "This reaction counts as unchecked, as the check had too few cases like it. On 30 measured exchange enthalpies (nearly all the mean, per ligand, of replacing all of a centre's halides, methyls or hydrides with HF or water), ωB97M-V is off by a mean of 5 kJ/mol (11%), and passes the marks that were set beforehand.", "check_of_the_search": "Of 139 random reactions that were searched again, with 2.5 times the effort and other random starts, 0 of 263 species and 2 of 32 saddles came out over 4 kJ/mol lower. The largest fall in a barrier was 41 kJ/mol (13%). The reaction enthalpies moved by a mean of 0.1 kJ/mol (0.04%). That leaves out 1 whose repeat hadn't ended.", "products_less_reactants": {"enthalpy_at_298_K_kJ_per_mol": {"ωB97M-V": -5.2, "PBE0-D3(BJ)": -7.8, "r²SCAN-D4": -8.0, "ωB97M(2)": -0.6}, "agreement": "The 4 values leave its sign open, as at least one is within 4 kJ/mol of zero. They span 7 kJ/mol, or 141% of ωB97M-V's.", "its_parts_kJ_per_mol": {"ωB97M-V electronic energy": -5.4, "spin–orbit shift": 0.1, "PBE0-D3(BJ) zero-point energy": 2.2, "heating to 298 K": -2.2}, "PBE0-D3(BJ)_entropy_at_298_K_J_per_mol_K": 55, "ωB97M-V_Gibbs_energy_at_1_bar_kJ_per_mol": {"298 K": -22, "500 K": -32, "700 K": -43}, "D3(BJ)_dispersion's_part_of_PBE0's_value_kJ_per_mol": 24.2}, "barrier": {"path": "One step, in the reactant's spin, in which one molecule of the co-reactant binds to the centre, and passes a hydrogen to the leaving ligand's donor atom. No other mechanism was searched, and one may be faster. Any complex of the two reactants isn't calculated here. Where a Lewis acid meets a base such as NH3 or H2O, the barrier from their complex can be higher by 100 kJ/mol or more.", "search": "It's the lowest found in 48 tries with the learned potential OrbMol-v2, refined in PBE0-D3(BJ). Only the potential's own saddle, which lies close by, was followed downhill to both sides.", "check_against_measurements": "This kind of step is unchecked, as the check had no such case. A check on 9 measured activation energies (of β-hydride elimination from alkyls of B, Al and Ga, and of the decay of SiH4, Si2H6 and GeH4) missed its marks, as only 5 gave a saddle in PBE0. With ωB97M-V added for such saddles, 9 of the same cases give one, and ωB97M-V is off by a mean of 10 kJ/mol (6.3%), and most on Si2H6, whose saddle lies under its products. Its changes between like molecules are 83% off, and too few are clear for a verdict.", "from_the_separate_reactants_to_the_saddle_without_tunnelling": {"enthalpy_at_298_K_kJ_per_mol": {"ωB97M-V": 24.2, "PBE0-D3(BJ)": 21.9, "r²SCAN-D4": 18.9, "ωB97M(2)": 24.9}, "agreement": "The 4 values agree on its sign. They span 6 kJ/mol, or 25% of ωB97M-V's.", "its_parts_kJ_per_mol": {"ωB97M-V electronic energy": 29.0, "spin–orbit shift": 0.8, "PBE0-D3(BJ) zero-point energy": 0.3, "heating to 298 K": -5.8}, "PBE0-D3(BJ)_entropy_at_298_K_J_per_mol_K": -170, "ωB97M-V_Gibbs_energy_at_1_bar_kJ_per_mol": {"298 K": 75, "500 K": 108, "700 K": 141}, "D3(BJ)_dispersion's_part_of_PBE0's_value_kJ_per_mol": -19.1}, "saddle_in_PBE0-D3(BJ)": {"imaginary_wavenumber_cm⁻¹": 1269, "breaking": [{"bond": "N–H", "length_Å": 1.249, "order": 0.47}, {"bond": "Ta–N", "length_Å": 2.325, "order": 0.38}], "forming": [{"bond": "N–H", "length_Å": 1.343, "order": 0.38}, {"bond": "Ta–N", "length_Å": 2.263, "order": 0.43}], "moving_hydrogen's_intrinsic_charge_e": 0.29, "centre's_intrinsic_charge_e": 1.58, "atoms_Å": "Ta 0.000 0.000 0.000; C 3.008 2.499 -0.811; C 2.836 0.987 -0.780; N 1.925 0.526 0.257; C 2.567 0.615 1.554; H 2.044 2.984 -0.976; H 3.681 2.788 -1.621; H 3.427 2.889 0.118; H 3.818 0.514 -0.638; H 2.457 0.662 -1.746; H 3.466 -0.015 1.577; H 1.895 0.281 2.340; H 2.886 1.636 1.794; C -0.319 -0.390 3.991; C -1.202 0.095 2.850; N -0.475 0.809 1.815; C -0.235 2.175 2.202; H 0.222 0.431 4.465; H 0.413 -1.112 3.625; H -0.921 -0.878 4.761; H -1.995 0.739 3.258; H -1.712 -0.764 2.415; H 0.171 2.244 3.219; H -1.158 2.779 2.196; H 0.486 2.648 1.535; C 0.471 -2.623 -2.859; C 1.208 -1.390 -2.358; N 0.326 -0.286 -2.001; C -0.087 0.428 -3.181; H -0.182 -3.014 -2.078; H 1.177 -3.407 -3.143; H -0.141 -2.398 -3.734; H 1.922 -1.056 -3.126; H 1.815 -1.664 -1.492; H -1.000 0.997 -3.014; H -0.297 -0.256 -4.011; H 0.690 1.124 -3.539; C 1.509 -3.893 0.450; C 1.158 -2.583 1.141; N -0.029 -1.911 0.629; C -1.206 -2.731 0.804; H 2.425 -4.301 0.882; H 1.673 -3.749 -0.618; H 0.726 -4.643 0.573; H 1.017 -2.787 2.214; H 2.007 -1.904 1.061; H -1.220 -3.594 0.129; H -2.106 -2.153 0.615; H -1.257 -3.122 1.831; C -4.512 1.018 -0.257; C -3.309 0.324 0.368; N -2.254 -0.034 -0.568; C -2.750 -0.916 -1.605; H -5.065 0.364 -0.931; H -5.203 1.346 0.523; H -4.198 1.899 -0.823; H -3.663 -0.567 0.913; H -2.876 0.989 1.117; H -3.455 -0.421 -2.285; H -3.278 -1.784 -1.183; H -1.921 -1.293 -2.200; N -0.800 1.971 -0.772; H -1.731 1.152 -0.920; H -0.398 2.399 -1.592; H -1.008 2.694 -0.099"}}, "rates": {"method": "Transition-state theory for this one path, with no tunnelling or recrossing, for a free precursor molecule in 100 Pa of the co-reactant. It's capped where the step or its reverse would outrun the collisions of hard spheres 5 Å across. Where the two bind by over about 90 kJ/mol, most of the precursor can be held as their complex, and reacts more slowly than this. It's the forward rate alone, in the high-pressure limit, so a small molecule at a reactor's pressure can be far slower, and a surface far faster. The rates aren't checked against measurements, and an error of 10 kJ/mol changes one 8-fold at 300 °C. The methods share their entropies, whose error can be tenfold too, and isn't in the spread.", "200 °C": {"log10_of_the_rate_per_s": {"ωB97M-V": -1.5, "PBE0-D3(BJ)": -1.2, "r²SCAN-D4": -0.9, "ωB97M(2)": -1.6}, "spread_across_methods_in_powers_of_ten": 0.7, "in_ωB97M-V": {"set_by": "the saddle", "ΔH_kJ_per_mol": 25, "log10_of_the_prefactor_of_exp(−ΔH/RT)_per_s": 1.2}}, "300 °C": {"log10_of_the_rate_per_s": {"ωB97M-V": -0.9, "PBE0-D3(BJ)": -0.7, "r²SCAN-D4": -0.4, "ωB97M(2)": -1.0}, "spread_across_methods_in_powers_of_ten": 0.5, "in_ωB97M-V": {"set_by": "the saddle", "ΔH_kJ_per_mol": 25, "log10_of_the_prefactor_of_exp(−ΔH/RT)_per_s": 1.4}}, "400 °C": {"log10_of_the_rate_per_s": {"ωB97M-V": -0.5, "PBE0-D3(BJ)": -0.3, "r²SCAN-D4": -0.1, "ωB97M(2)": -0.5}, "spread_across_methods_in_powers_of_ten": 0.5, "in_ωB97M-V": {"set_by": "the saddle", "ΔH_kJ_per_mol": 26, "log10_of_the_prefactor_of_exp(−ΔH/RT)_per_s": 1.6}}}, "species": [{"species": "Ta(NEtMe)5", "name": "pentakis(ethylmethylamido)tantalum", "formula": "C15H40N5Ta", "spin": "singlet", "starts_relaxed": {"by the learned potential": 60, "by DFT, until clearly higher": 2}, "in_PBE0-D3(BJ)": {"bonds_to_the_centre": [{"ligand": "NEtMe", "count": 4, "distances_Å": {"Ta–N": 2.04}, "bond_order": 0.92, "relaxed_force_constant_N_per_m": 271, "ligand's_intrinsic_charge_e": -0.31}, {"ligand": "NEtMe", "count": 1, "distances_Å": {"Ta–N": 1.977}, "bond_order": 1.01, "relaxed_force_constant_N_per_m": 355, "ligand's_intrinsic_charge_e": -0.25}], "angles_degrees": {"N–Ta–N": [86, 103, 104, 107, 146, 153]}, "centre's_charge_e": {"intrinsic": 1.52, "Bader": 2.68}, "dipole_moment_D": 0.83, "highest_filled_level_eV": -5.45, "orbital_gap_eV": 5.16, "zero_point_energy_kJ_per_mol": 1453.5, "entropy_at_298_K_J_per_mol_K": 787, "strongest_harmonic_infrared_bands_[cm⁻¹,km/mol]": [[1022, 457], [2963, 196], [2976, 413], [2999, 264], [3113, 177]], "atoms_Å": "Ta 0.000 0.000 0.000; C 2.064 3.113 -1.137; C 2.464 1.647 -1.044; N 1.814 0.933 0.040; C 2.551 1.132 1.272; H 0.997 3.201 -1.354; H 2.614 3.618 -1.934; H 2.265 3.648 -0.206; H 3.553 1.579 -0.918; H 2.224 1.162 -1.988; H 3.550 0.681 1.194; H 2.036 0.672 2.115; H 2.697 2.192 1.515; C -0.332 -0.128 3.898; C -1.186 0.359 2.737; N -0.415 1.026 1.703; C -0.196 2.415 2.003; H 0.225 0.693 4.355; H 0.387 -0.872 3.550; H -0.951 -0.585 4.674; H -1.967 1.034 3.119; H -1.719 -0.493 2.303; H 0.312 2.560 2.967; H -1.144 2.972 2.057; H 0.416 2.881 1.232; C 0.699 -2.359 -3.049; C 1.286 -1.064 -2.506; N 0.276 -0.147 -2.008; C -0.286 0.656 -3.059; H 0.180 -2.899 -2.255; H 1.481 -3.007 -3.451; H -0.017 -2.164 -3.851; H 1.881 -0.578 -3.294; H 1.992 -1.296 -1.703; H -1.071 1.303 -2.668; H -0.724 0.047 -3.862; H 0.474 1.301 -3.528; C 2.083 -3.550 0.394; C 1.544 -2.343 1.146; N 0.271 -1.846 0.654; C -0.816 -2.783 0.831; H 3.057 -3.834 0.797; H 2.203 -3.328 -0.667; H 1.425 -4.415 0.487; H 1.440 -2.602 2.211; H 2.275 -1.535 1.092; H -0.686 -3.690 0.230; H -1.763 -2.329 0.544; H -0.895 -3.090 1.884; C -2.946 2.452 -0.814; C -2.907 1.204 0.056; N -1.987 0.188 -0.421; C -2.626 -0.626 -1.435; H -3.202 2.218 -1.850; H -3.687 3.164 -0.442; H -1.971 2.946 -0.810; H -3.917 0.775 0.113; H -2.629 1.493 1.067; H -3.023 -0.035 -2.271; H -3.474 -1.176 -1.002; H -1.929 -1.352 -1.851"}}, {"species": "NH3", "name": "ammonia", "formula": "H3N", "smiles": "N", "spin": "singlet"}, {"species": "Ta(NH2)(NEtMe)4", "name": "amidotetrakis(ethylmethylamido)tantalum", "formula": "C12H34N5Ta", "spin": "singlet", "starts_relaxed": {"by the learned potential": 64, "by DFT, until clearly higher": 3}, "in_PBE0-D3(BJ)": {"bonds_to_the_centre": [{"ligand": "NH2", "count": 1, "distances_Å": {"Ta–N": 2.004}, "bond_order": 0.97, "relaxed_force_constant_N_per_m": 319, "ligand's_intrinsic_charge_e": -0.33}, {"ligand": "NEtMe", "count": 1, "distances_Å": {"Ta–N": 1.982}, "bond_order": 1.0, "relaxed_force_constant_N_per_m": 331, "ligand's_intrinsic_charge_e": -0.26}, {"ligand": "NEtMe", "count": 1, "distances_Å": {"Ta–N": 2.009}, "bond_order": 0.96, "relaxed_force_constant_N_per_m": 296, "ligand's_intrinsic_charge_e": -0.3}, {"ligand": "NEtMe", "count": 1, "distances_Å": {"Ta–N": 2.053}, "bond_order": 0.84, "relaxed_force_constant_N_per_m": 252, "ligand's_intrinsic_charge_e": -0.34}, {"ligand": "NEtMe", "count": 1, "distances_Å": {"Ta–N": 2.041}, "bond_order": 0.89, "relaxed_force_constant_N_per_m": 275, "ligand's_intrinsic_charge_e": -0.32}], "angles_degrees": {"N–Ta–N": [83, 85, 91, 94, 98, 114, 123, 166]}, "centre's_charge_e": {"intrinsic": 1.54, "Bader": 2.71}, "dipole_moment_D": 0.75, "highest_filled_level_eV": -5.46, "orbital_gap_eV": 5.17, "zero_point_energy_kJ_per_mol": 1228.5, "entropy_at_298_K_J_per_mol_K": 726, "strongest_harmonic_infrared_bands_[cm⁻¹,km/mol]": [[1014, 165], [2968, 471], [2983, 244], [3002, 162], [3117, 163]], "atoms_Å": "Ta 0.000 0.000 0.000; N -0.901 1.779 -0.200; H -1.188 2.149 -1.091; H -1.211 2.379 0.546; C 2.489 2.131 0.773; C 3.005 0.749 0.436; N 1.969 -0.202 0.105; C 2.525 -1.500 -0.205; H 1.928 2.559 -0.060; H 1.825 2.100 1.637; H 3.324 2.795 1.000; H 3.587 0.360 1.285; H 3.712 0.815 -0.406; H 3.095 -1.899 0.644; H 1.741 -2.221 -0.445; H 3.206 -1.450 -1.066; C -3.452 -1.574 0.538; C -2.081 -2.024 1.020; N -1.012 -1.734 0.075; C -0.922 -2.772 -0.932; H -3.713 -2.029 -0.420; H -4.227 -1.848 1.258; H -3.469 -0.489 0.412; H -1.858 -1.532 1.966; H -2.098 -3.105 1.213; H -1.878 -2.939 -1.444; H -0.187 -2.512 -1.691; H -0.630 -3.727 -0.474; C -0.796 2.393 3.329; C -1.349 1.125 2.687; N -0.360 0.332 1.994; C 0.419 -0.449 2.933; H -1.585 2.938 3.852; H -0.015 2.164 4.056; H -0.364 3.055 2.576; H -1.826 0.515 3.469; H -2.150 1.391 1.993; H 1.143 -1.078 2.416; H 0.981 0.182 3.635; H -0.221 -1.111 3.536; C 1.017 1.850 -3.316; C 1.050 0.383 -2.903; N -0.040 -0.033 -2.040; C -1.288 -0.102 -2.759; H 0.112 2.096 -3.876; H 1.057 2.496 -2.437; H 1.871 2.086 -3.954; H 1.043 -0.240 -3.810; H 1.992 0.187 -2.390; H -1.189 -0.716 -3.666; H -1.654 0.884 -3.083; H -2.067 -0.541 -2.134"}}, {"species": "HNEtMe", "name": "ethylmethylamine", "formula": "C3H9N", "smiles": "CCNC", "spin": "singlet"}], "run_times": ["search over shapes, conformers and spins, with the learned potential OrbMol-v2, 4 runs (4 to 61 atoms): 11 to 1,913 s each on 4 vCPUs (AMD EPYC).", "PBE0-D3(BJ) relaxations and vibrations, in the DFT code, 2 runs (52 to 61 atoms): 1,490 to 1,493 s each on 32 vCPUs (AMD EPYC).", "single points in four functionals, with PBE0's charges and bond orders, in the DFT code, 3 runs (52 to 65 atoms): 405 to 631 s each on 32 vCPUs (AMD EPYC).", "PBE0-D3(BJ) relaxations and vibrations, in the DFT code, 2 runs (4 to 13 atoms): 7 to 25 s each on 4 vCPUs (AMD EPYC).", "single points in four functionals, with PBE0's charges and bond orders, in the DFT code, 2 runs (4 to 13 atoms): 15 to 39 s each on 4 vCPUs (AMD EPYC).", "PBE0 single points without and with spin–orbit coupling, in the DFT code, 2 runs (61 to 65 atoms): 59 to 61 s each on 32 vCPUs (AMD EPYC).", "PBE0 single points without and with spin–orbit coupling, in the DFT code, 2 runs (4 to 13 atoms): 3 to 6 s each on 4 vCPUs (AMD EPYC).", "PBE0 single points without and with spin–orbit coupling, in the DFT code (52 atoms): 68 s on 16 vCPUs (AMD EPYC).", "search for the saddle point, with the learned potential OrbMol-v2 (65 atoms): 7,437 s on 4 vCPUs (AMD EPYC).", "PBE0-D3(BJ) saddle search and vibrations, in the DFT code (65 atoms): 1,245 s on 32 vCPUs (AMD EPYC)."]}